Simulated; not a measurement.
{"formula": "W0.65Zr0.35S2", "space_group": "R3m", "property": "random alloy", "of": {"alloy": "W1-xZrxS2", "x": 0.35}, "method": {"name": "r²SCAN+rVV10 on a special quasirandom cell of 60 atoms, at 0 K and without the entropy of mixing", "program": "The DFT code, and icet 4.0 for the arrangement", "known_error": "We have no test on such alloys, and in our tests on eight alloys of two metals, the mixing energy missed the measured or fitted one by 17 meV per atom on average, and by 48 in Cu–Au."}, "notes": ["The distances are means over each shared site's 6 nearest atoms.", "The formation energy is relative to bcc W, ω-Zr (lower in r²SCAN+rVV10 than its usual form) and orthorhombic S₈.", "Our list of phases has no other structure of this formula, so none was compared."], "caution": "Some of these results are doubtful; see the notes after them.", "structure": {"cell": {"a": 3.318, "c": 18.403}, "sites": [[{"W": 0.65, "Zr": 0.35}, "3a", 0, 0, 0], ["S", "3a", 0, 0, 0.2493], ["S", "3a", 0, 0, 0.4176]], "relaxed_in": "r²SCAN+rVV10", "starting_structure": "one between the relaxed WS2 and ZrS2, both begun in the structure of WS2, which is a measured one from the Crystallography Open Database"}, "values": {"mixing_energy_meV_per_atom": 78.2, "interaction_parameter_eV_per_shared_site": 1.031, "formation_energy_eV_per_atom": -1.071, "net_spin_moment_μB_per_atom": 0.0, "density_g_per_cm3": 6.12, "volume_Å3_per_atom": 19.5, "volume_above_vegards_law_percent": -0.8, "mean_nearest_neighbour_distances_Å": {"W–S": 2.42, "Zr–S": 2.55}}, "ground_state": {"method": "r²SCAN+rVV10", "program": "dft", "energy_above_hull_meV_per_atom": 153}, "notes_on_the_results": {"notes": ["The cell has no gap in r²SCAN+rVV10, so HSE06 wasn't run.", "By a learned potential, ZrS2 would distort in this structure and gain 4 meV per atom. Its energy and volume leave that out, while the alloy's cell was free to distort, so the mixing energy may be too low, and the departure from Vegard's law may be the distortion's.", "Among measured and predicted phases the hull is of WS2 (P6_3/mmc) and ZrS2 (P-3m1), and lies 75 meV per atom below the end members in this structure, from which the mixing energy is taken.", "The mixing energy takes the end members on the cell's own k-points, and would be 78.2 meV per atom with them on their usual meshes. In our tests on small cells of metals, the k-points left errors of up to 4 meV per atom in the mixing energy.", "Neither end member was found to have moments, and the cell was started with parallel spins on Zr. Another cell, which was started without spin, gave a mixing energy of 78.2 meV per atom, at x = 0.35. No other start was tried, so a lower state may exist.", "The cell ended with next to no moment.", "The structure is the supercell's average, in WS2's symmetry, and the atoms lie up to 0.27 Å from its sites. A learned potential took the relaxation's first steps, and DFT finished it."]}, "run_times": {"this_property": ["r²SCAN+rVV10 single point, 6 runs (3 atoms): from 2 s (108 k-points) to 14 s (196 k-points, spin-polarised) on 4 vCPUs, summing to 42 s.", "r²SCAN+rVV10 single point, 6 runs: from 7 s (3 atoms, 2,000 k-points) to 3.0 min (60 atoms, 100 k-points) on 16 vCPUs (AMD EPYC), summing to 8.8 min.", "r²SCAN+rVV10 relaxation, 6 runs (3 atoms): from 5 s (722 k-points, 4 steps) to 8 s (578 k-points, 2 steps) on 4 vCPUs, summing to 43 s.", "r²SCAN+rVV10 relaxation, 3 runs (60 atoms, 3×3×3 k-mesh, 7 steps): from 1.9 min to 4.9 min (spin-polarised) on 16 vCPUs (AMD EPYC), summing to 11 min.", "r²SCAN+rVV10 single point with band energies, 5 runs (3 atoms): from 3 s (196 k-points, bands at 37 k-points) to 10 s (432 k-points, bands at 181 k-points) on 4 vCPUs, summing to 28 s.", "r²SCAN+rVV10+SOC single point with band energies, 2 runs (3 atoms, 108 k-points): 3 s (bands at 11 k-points) and 3 s (with a search for the band edges over many further k-points) on 4 vCPUs (AMD EPYC).", "The learned potential PET-MAD, first guess at the structure, which DFT may not use (3 atoms): 9 s on 4 vCPUs (AMD EPYC).", "The learned potential PET-OMat, relaxations of the shaken end members, with the choice of their supercell (60 atoms): 72 s on 4 vCPUs (Intel Xeon).", "icet and the learned potential PET-OMat, search for a special quasirandom structure, and its relaxation to start DFT from (60 atoms): 86 s on 4 vCPUs (Intel Xeon).", "Together these used 5.7 vCPU-hours.", "Of these, the runs added for a random alloy's supercell (methods run: r²SCAN+rVV10, a learned potential) used 5.7 vCPU-hours.", "A calculation may also rest on runs that weren't added for it.", "Its runs, timed or not, include those on its pure end members."]}}